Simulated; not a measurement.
{"step": "Al(CH3O)* → Al* + CH3O*", "face": "D0₂₃-ZrAl₃(110)", "about": "Part of a network of reactions for the thermal atomic layer deposition of ZrAl3 on itself. The slab was cut from the crystal at rev-vdW-DF2's lattice (a = 4.007, c = 17.296 Å), and is 8.6 Å thick, with its lowest 57% of atoms held and Al outermost. In rev-vdW-DF2 it had the lowest surface energy of 26 endings of 5 low-index faces that aren't polar, each in its smallest cell, at chemical potentials midway between those of the film's equilibria with its two neighbouring solids. In rev-vdW-DF2's tests of this slab with Cl, CO and an adatom, a finer k-mesh than the energies' moved an energy of adsorption by up to 0.03 eV (1.9%), a wider cell (where the site was the same) by 0.01 eV (0.7%), and more held layers by 0.05 eV (3.6%), where the percentages are of those energies' mean size. The film is taken to be this form of the crystal, though it may grow in another, or be amorphous.", "method": "Plane-wave PAW DFT in our DFT code. rev-vdW-DF2 made the structures and vibrations, from starts that learned potentials proposed, and r²SCAN+rVV10, optB88-vdW and RPBE are single points on those structures. optB88-vdW is close kin to rev-vdW-DF2, so their agreement shows little, and RPBE has no dispersion, so it binds large fragments too weakly. A star marks what is adsorbed. Each fragment is alone in its cell on a clean face, where a film that grows is crowded and rough. Energies are electronic, with no zero-point energy unless they say so. The slab is Al66Zr18, with its lowest 48 atoms held, in a cell of 1.47 nm² by 25 Å, with a dipole correction. Its k-mesh is 2×2 shifted for structures and 3×3 shifted for energies, which are extrapolated from a Gaussian smearing of 0.2 eV. Each energy had a search for lower electronic states. rev-vdW-DF2's also tested for a magnet, and the other methods have spin only where it found one. Wavenumbers are with the slab held still, so by the reduced mass the stretch of a bond to one of its atoms is too low, by up to about half where that atom is much the lighter. Reactants and products are each at their lowest found, and apart, from runs that aren't among those timed here. Atoms count as bonded within 1.22 times the sum of their covalent radii plus 0.1 Å, and hollows of different stacking aren't told apart.", "search": "The learned potential PET-MAD began 18 scans and 40 guesses with the bonds half made, and refined the lowest, which it also tried at 24 other places. Another learned potential climbed from 32 copies of the lowest tops. A second search began from a low pose of Al(CH3O)* that DFT had relaxed, and DFT also tried pulling that apart. DFT tried 3 of the lowest paths, and a lower one may exist. Moves between sites and conformers are taken to be faster than the step. One calculator jumped between all these structures, which is the likely cause of any warning on its trajectory's energy.", "known_errors": ["Against 15 barriers of small molecules on Ru, Rh, Ir and NiAl, derived from measurements (three are those of functionals that match molecular beams, one of them RPBE), the mean absolute error was 0.41 eV (46% of the mean size) in rev-vdW-DF2, 0.50 (55%) in r²SCAN+rVV10, 0.35 (39%) in optB88-vdW and 0.16 (18%) in RPBE. On average rev-vdW-DF2 put the 7 from the gas 0.56 eV (77%) too low, the 5 splittings on the surface 0.29 eV (31%) too low and the 3 recombinations 0.28 eV (22%) too high. In rev-vdW-DF2, 29 differences between them of over 0.2 eV (0.87 on average) were 58% off, and 86% had the right sign. So rev-vdW-DF2 missed our pass mark (0.2 eV and 25%, with differences under 50% off and 85% right in sign). RPBE met it. Trends between faces are barely tested. No measured case had a halogen, a precursor or a large ligand, or was on Mo or a silicide.", "In all 26 whole reactions that were checked against tabulated enthalpies (of metal halides, carbonyls and RuO₄), all four methods put the way from the gaseous precursor to the film too far uphill, by a mean 1.6 to 1.9 eV a molecule (47% to 57% of the mean size). Their spread doesn't show this error, and how it's shared among the steps is unknown.", "A random 162 steps were searched again on PET-MAD alone, about three times as hard and from another seed. In rev-vdW-DF2 its top was over 0.1 eV lower (about 14% of a typical barrier) in 24, and that much higher in 11. Only 10 of the lower ones were converged saddles that lead to the products, and those were at most 0.5 eV lower.", "As a test of the program alone, VASP made r²SCAN+rVV10 single points on the same structures for 1099 steps of smaller fragments without spin. Its barriers differed from our DFT code's by a mean 0.004 eV (0.6% of their mean size), and by at most 0.03."], "outcome": "On the lowest proposed path DFT found no saddle, and its start relaxed straight to the products. The top is no stationary point: DFT relaxed it with its reacting coordinates held where PET-MAD's path was highest, and with springs on any other bond within the adsorbate that was about to part.", "top_above_the_reactants_eV": {"r²SCAN+rVV10": 0.41, "RPBE": 0.37}, "reaction_energy_eV": {"rev-vdW-DF2": -0.48, "r²SCAN+rVV10": -0.5, "optB88-vdW": -0.46, "RPBE": -0.49, "range": "0.04 eV, 8% of their mean size (0.04 eV without RPBE)", "signs": "agree"}, "rates": {"about": "By transition-state theory, at kT/h over the highest in free energy of the top and the two sides, with no tunnelling, diffusion or count of equivalent paths. Where two fragments meet, a constant is per site, and is to be multiplied by both coverages. The adsorbate's atoms vibrate harmonically on a rigid slab, with imaginary modes and those under 50 cm⁻¹ raised to that, which understates the entropy of what is loosely bound.", "°C": [200, 300, 400], "forward": {"rev-vdW-DF2_zero_point_change_to_the_top_eV": -0.03, "rev-vdW-DF2_prefactor_over_the_top_at_300_°C_per_s": "5.9e+12", "log10_rate_constant_per_s": {"rev-vdW-DF2": [10.3, 10.8, 11.1], "r²SCAN+rVV10": [8.7, 9.5, 10.0], "optB88-vdW": [10.3, 10.7, 11.1], "RPBE": [9.2, 9.8, 10.3], "range": [1.6, 1.3, 1.1], "range_without_RPBE": [1.6, 1.3, 1.1]}}, "backward": {"rev-vdW-DF2_zero_point_change_to_the_top_eV": -0.02, "rev-vdW-DF2_prefactor_over_the_top_at_300_°C_per_s": "5.8e+12", "log10_rate_constant_per_s": {"rev-vdW-DF2": [5.1, 6.5, 7.4], "r²SCAN+rVV10": [3.3, 5.0, 6.1], "optB88-vdW": [5.3, 6.6, 7.5], "RPBE": [3.9, 5.4, 6.6], "range": [2.0, 1.6, 1.4], "range_without_RPBE": [2.0, 1.6, 1.4]}}}, "in_rev-vdW-DF2": {"apart": {"Al(CH3O)*": "Al to 4 Al and 1 Zr; O to 1 Al", "Al*": "Al to 5 Al", "CH3O*": "O to 2 Al"}, "along_the_path": {"top": {"eV_against_the_top_on_the_structures_mesh": 0.0, "parting_Al1–O6_Å": 2.31, "bonded": "Al to 5 Al; O to 2 Al"}, "after": {"eV_against_the_top_on_the_structures_mesh": -0.05, "parting_Al1–O6_Å": 2.75, "bonded": "Al to 4 Al; O to 2 Al"}}, "at_the_top": {"bonds_to_the_slab_Å": {"Al1–Al(s)": [2.73, 2.87, 2.87, 3.1, 3.11], "O6–Al(s)": [1.97, 1.98]}, "own_bonds_Å": {"C2–H3": 1.1, "C2–H4": 1.1, "C2–H5": 1.1, "Al1–O6": 2.31, "C2–O6": 1.46}, "bader_charge_e": -0.72, "bader_charges_e": {"Al1": 0.31, "C2": 0.41, "H3": 0.03, "H4": 0.03, "H5": 0.03, "O6": -1.53}, "work_function_eV": {"clean": 4.21, "with_it": 3.92}, "largest_move_of_a_slab_atom_Å": 0.32, "wavenumbers_cm-1": "53 73 109 125 139 160 206 278 305 908 1120 1136 1401 1430 1437 2936 3019 3032", "structure_Å": "Al1 0.00 0.00 1.27; C2 2.25 -2.15 2.50; H3 3.02 -2.89 2.22; H4 2.70 -1.33 3.08; H5 1.46 -2.64 3.09; O6 1.66 -1.60 1.28; Al(s) 0.20 -0.18 -1.45; Al(s) 0.69 -2.74 0.00; Al(s) 2.77 -0.61 -0.01; Al(s) -0.40 2.39 -0.27; Al(s) -2.39 0.37 -0.27"}}, "notes": ["Another path has a saddle in rev-vdW-DF2, at +0.19 eV from this top."], "run_times": ["a search for a fragment's poses with the learned potential PET-MAD (90 atoms): 699 s on 16 vCPUs (AMD EPYC).", "a search for a step's saddles with the learned potential PET-MAD, 2 runs (90 atoms): 1,030 to 1,421 s each on 16 vCPUs (Intel Xeon).", "rev-vdW-DF2 search for a saddle and its ends in our DFT code, with the learned potential PET-MAD choosing the steps, 4 runs (90 atoms): 418 to 2,496 s each on 16 vCPUs (Intel Xeon).", "rev-vdW-DF2 relaxation of a slab in our DFT code (84 atoms): 34 s on 16 vCPUs (Intel Xeon).", "rev-vdW-DF2 single point on a slab in our DFT code, with a search for lower electronic states, 3 runs (84 to 90 atoms): 63 to 340 s each on 16 vCPUs (AMD EPYC, Intel Xeon).", "r²SCAN+rVV10 single point on a slab in our DFT code, with a search for lower electronic states, 2 runs (84 to 90 atoms): 99 to 182 s each on 16 vCPUs (AMD EPYC, Intel Xeon).", "optB88-vdW single point on a slab in our DFT code, with a search for lower electronic states, 2 runs (84 to 90 atoms): 37 to 56 s each on 16 vCPUs (AMD EPYC).", "RPBE single point on a slab in our DFT code, with a search for lower electronic states, 2 runs (84 to 90 atoms): 31 to 39 s each on 16 vCPUs (AMD EPYC).", "searches for saddles and their ends with a learned potential, and not DFT (90 atoms): 26 s on one shared H100.", "rev-vdW-DF2 force constants of an adsorbate by finite differences in our DFT code (90 atoms): 1,618 s on 16 vCPUs (Intel Xeon)."]}